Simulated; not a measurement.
{"formula": "La5RuSi2", "space_group": "Pbam", "property": "Mössbauer parameters", "of": {"nucleus": "99Ru"}, "method": {"name": "r²SCAN", "program": "dft", "known_error": "In our tests its isomer shifts missed 11 measured ones by 0.06 mm/s on average, of a range of 1.9."}, "notes": ["The parameters are for atoms at rest. Velocities are for the γ ray of 89.4 keV. The coupling is eQVzz, for the excited level's tabulated quadrupole moment Q of +231 mb (Stone, IAEA, INDC(NDS)-0833, 2021).", "The isomer shift is against Ru metal, from the density at the nucleus by a straight line that is fitted to the measured shifts of 11 sites. Four of those are complex ions, which we calculated in salts of our own choice. We haven't compared this nucleus's calculated couplings with measured ones."], "structure": {"cell": {"a": 8.073, "b": 12.158, "c": 4.655}, "sites": [["La", "2a", 0, 0, 0], ["La", "4g", 0.1363, 0.2964, 0], ["La", "4h", 0.1968, 0.5708, 0.5], ["Ru", "2c", 0, 0.5, 0], ["Si", "4h", 0.0794, 0.8313, 0.5]], "relaxed_in": "r²SCAN", "starting_structure": "a guess, made by putting other elements into another crystal's structure, and relaxing or resizing it with learned potentials"}, "values": {"sites": {"Ru": {"isomer_shift_mm_per_s": 0.3, "quadrupole_coupling_mm_per_s": 1.02, "Vzz_1e21_V_per_m2": 13.1, "asymmetry": 0.71, "Vzz_axis": "towards a neighbouring La"}}}, "ground_state": {"method": "r²SCAN", "program": "dft", "energy_above_hull_meV_per_atom": 0, "magnetic_order": "none"}, "notes_on_the_results": {"notes": ["By Löwdin's projections, Ru's d orbitals hold 7.50 electrons, and dxy + dx²−y² − (dxz + dyz)/2 − dz² is +0.08, with z along the axis of Vzz. These counts move charge from anions to cations, so they compare only between sites with like neighbours, and to about 0.03 electron. A positive imbalance makes Vzz more positive, but uneven p orbitals, which aren't counted, often outweigh it."]}, "run_times": {"this_property": ["r²SCAN single point with electric field gradients, 2 runs (16 atoms): 14 s (192 k-points) and 37 s (432 k-points) on 16 vCPUs (AMD EPYC).", "r²SCAN single point (16 atoms, 192 k-points): 22 s on 16 vCPUs (AMD EPYC).", "Together these used 19 vCPU-minutes."]}}